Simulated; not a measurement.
{"formula": "Hf3Rh2CuZn3", "space_group": "P-62m", "property": "relaxed structure and formation energy", "method": {"name": "r²SCAN", "program": "dft", "known_error": "On alloys and other crystals with few anions or none in our tests, it missed measured formation enthalpies by 0.05 eV per atom and volumes by 1.5% on average. Its competing phases and elements may have used any of our builds. Put on one zero, their energies agreed within 0.13 meV per atom in nine of ten, but about one magnetic run in fifty ended in another state."}, "notes": ["A learned potential took the relaxation's first steps, and DFT finished it. No distortion of lower symmetry was looked for, except any that an order of spins or orbitals brings, so the crystal may be unstable against one.", "The values with spin–orbit coupling rest on a further run, with no atom moved. All the others leave it out.", "The hull is built from a list of measured and predicted phases of these elements, in the same method. Most of those were relaxed by a learned potential and then loosely by DFT, which in a few left the potential's cell as it was.", "In our tests the cohesive energies of 22 transition metals missed by 0.4 eV per atom on average, and a compound carries its elements' errors in proportion.", "The states at the Fermi level are averaged over about 0.1 eV.", "The formation energy is relative to hcp Hf, fcc Rh, fcc Cu and hcp Zn.", "Our list of phases has no other structure of this formula, so none was compared."], "values": {"formation_energy_eV_per_atom": -0.568, "energy_above_hull_meV_per_atom": 12, "cohesive_energy_eV_per_atom": 4.82, "band_gap_eV": 0.0, "states_at_fermi_level_per_eV_per_atom": 0.5, "unenhanced_sommerfeld_coefficient_mJ_per_K2_per_mol_of_atoms": 1.18, "density_g_per_cm3": 11.43, "volume_Å3_per_atom": 16.16, "magnetic_order": "none", "formation_energy_with_spin_orbit_eV_per_atom": -0.569, "band_gap_with_spin_orbit_eV": 0.0, "states_at_fermi_level_with_spin_orbit_per_eV_per_atom": 0.5, "dimensions_of_bonding": 3, "is_polar": false, "nearest_neighbours_Å": {"Cu–Zn": 2.47, "Rh–Zn": 2.7, "Hf–Rh": 2.73}, "neighbours": {"Hf": "4 Rh at 2.73 Å, 1 Cu at 2.90 Å, 6 Zn (2 at 2.93 and 4 at 3.02 Å) and 2 Hf at 3.26 Å", "Rh": "3 Zn at 2.70 Å, 6 Hf at 2.73 Å and 2 Rh at 3.26 Å", "Cu": "6 Zn at 2.47 Å and 3 Hf at 2.90 Å", "Zn": "2 Cu at 2.47 Å, 2 Rh at 2.70 Å and 6 Hf (2 at 2.93 and 4 at 3.02 Å)"}, "shortest_distances_of_other_pairs_Å": {"Zn–Zn": 3.2, "Cu–Cu": 3.26}, "lowest_mixture_of_other_formulas": [{"formula": "HfRhZn", "space_group": "Cmcm", "share_of_atoms": 0.667, "formation_energy_eV_per_atom": -0.742, "structure_is_from": "Alexandria"}, {"formula": "HfCuZn", "space_group": "P-62m", "share_of_atoms": 0.333, "formation_energy_eV_per_atom": -0.256, "structure_is_from": "Alexandria"}], "energy_above_that_mixture_meV_per_atom": 12}, "structure": {"cell": {"a": 7.175, "c": 3.262}, "sites": [["Hf", "3f", 0.4037, 0, 0], ["Rh", "2d", "1/3", "2/3", 0.5], ["Cu", "1a", 0, 0, 0], ["Zn", "3g", 0.7423, 0, 0.5]], "relaxed_in": "r²SCAN", "before_relaxation": {"source": "a calculated one from the Alexandria database", "space_group": "P-62m", "cell": {"a": 7.269, "c": 3.254}, "sites": [["Hf", "3f", 0.4, 0, 0], ["Rh", "2d", "1/3", "2/3", 0.5], ["Cu", "1a", 0, 0, 0], ["Zn", "3g", 0.7382, 0, 0.5]]}}, "notes_on_the_results": {"notes": ["No lower state came from starting with parallel or opposed spins."]}, "run_times": {"relaxation_and_ground_state": ["The learned potential PET-MAD, first guess at the structure, which DFT may not use (9 atoms): 11 s on 4 vCPUs (AMD EPYC).", "r²SCAN single point, 11 runs: from 10 s (9 atoms, 275 k-points, light settings) to 48 s (18 atoms, 150 k-points, spin-polarised, light settings) on 4 vCPUs (AMD EPYC), summing to 3.9 min.", "r²SCAN single point, 3 runs (18 atoms, spin-polarised, light settings): from 29 s (216 k-points) to 35 s (198 k-points) on 16 vCPUs (AMD EPYC), summing to 99 s.", "r²SCAN relaxation (9 atoms, 297 k-points, 6 steps): 33 s on 4 vCPUs (AMD EPYC).", "r²SCAN single point with band energies (9 atoms, 432 k-points, bands at 144 k-points): 13 s on 16 vCPUs (AMD EPYC).", "r²SCAN single point with density of states (9 atoms, 144 k-points, 1,152-point k-mesh for the density of states): 23 s on 4 vCPUs (AMD EPYC).", "r²SCAN+SOC single point with density of states (9 atoms, 144 k-points, 1,152-point k-mesh for the density of states): 29 s on 16 vCPUs (AMD EPYC).", "Together these used 58 vCPU-minutes."]}}